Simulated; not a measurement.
{"formula": "Y2ZrIn3", "space_group": "P4/mmm", "property": "relaxed structure and formation energy", "method": {"name": "r²SCAN", "program": "dft", "known_error": "On alloys and other crystals with few anions or none in our tests, it missed measured formation enthalpies by 0.05 eV per atom and volumes by 1.5% on average. Its competing phases and elements may have used any of our builds. Put on one zero, their energies agreed within 0.13 meV per atom in nine of ten, but about one magnetic run in fifty ended in another state."}, "notes": ["A learned potential took the relaxation's first steps, and DFT finished it. No distortion of lower symmetry was looked for, except any that an order of spins or orbitals brings, so the crystal may be unstable against one.", "The hull is built from a list of measured and predicted phases of these elements, in the same method. Most of those were relaxed by a learned potential and then loosely by DFT, which in a few left the potential's cell as it was.", "In our tests the cohesive energies of 22 transition metals missed by 0.4 eV per atom on average, and a compound carries its elements' errors in proportion.", "The states at the Fermi level are averaged over about 0.1 eV.", "A label such as In1 counts that element's sites, in the structure's order.", "The formation energy is relative to hcp Y (ferromagnetic in r²SCAN, unlike the real metal; the moments lower that metal by about 40 meV per Y atom), ω-Zr (lower in r²SCAN than its usual form) and tetragonal In.", "Our list of phases has no other structure of this formula, so none was compared.", "r²SCAN can give a metal moments that are too large, or that the real one lacks, and can choose the wrong order."], "caution": "Some of these results are doubtful; see the notes after them.", "values": {"formation_energy_eV_per_atom": -0.522, "energy_above_hull_meV_per_atom": 36, "cohesive_energy_eV_per_atom": 4.04, "band_gap_eV": 0.0, "states_at_fermi_level_per_eV_per_atom": 0.67, "unenhanced_sommerfeld_coefficient_mJ_per_K2_per_mol_of_atoms": 1.58, "density_g_per_cm3": 6.89, "volume_Å3_per_atom": 24.63, "magnetic_order": "antiferromagnetic", "kind_of_order_is_decided_in_this_method": false, "net_moment_μB_per_formula_unit": 0.0, "dimensions_of_bonding": 3, "is_polar": false, "nearest_neighbours_Å": {"Zr–In": 3.15, "Y–In": 3.28}, "neighbours": {"Y": "8 In (4 at 3.28 and 4 at 3.29 Å) and 4 Y at 3.32 Å [cuboctahedron]", "Zr": "8 In at 3.15 Å and 4 Zr at 3.32 Å [cuboctahedron]", "In1": "8 Y at 3.29 Å and 4 In at 3.32 Å [cuboctahedron]", "In2": "4 Zr at 3.15 Å, 4 Y at 3.28 Å and 4 In at 3.32 Å [cuboctahedron]"}, "lowest_mixture_of_other_formulas": [{"formula": "YIn", "space_group": "Cmcm", "share_of_atoms": 0.667, "formation_energy_eV_per_atom": -0.621, "structure_is_by_analogy": true}, {"formula": "ZrIn", "space_group": "P4/mmm", "share_of_atoms": 0.333, "formation_energy_eV_per_atom": -0.434, "structure_is_from": "the Materials Project"}], "energy_above_that_mixture_meV_per_atom": 36}, "structure": {"cell": {"a": 3.324, "c": 13.37}, "sites": [["Y", "2g", 0, 0, 0.3278], ["Zr", "1a", 0, 0, 0], ["In", "1d", 0.5, 0.5, 0.5], ["In", "2h", 0.5, 0.5, 0.1566]], "relaxed_in": "r²SCAN", "before_relaxation": {"source": "a calculated one from the Alexandria database", "space_group": "P4/mmm", "cell": {"a": 3.344, "c": 13.368}, "sites": [["Y", "2g", 0, 0, 0.326], ["Zr", "1a", 0, 0, 0], ["In", "1d", 0.5, 0.5, 0.5], ["In", "2h", 0.5, 0.5, 0.1558]]}}, "notes_on_the_results": {"notes": ["The YIn in the mixture lies 17 meV per atom below a measured form, which is in space group Pm-3m (COD 1539397).", "The magnetic order is undecided, since the lowest states are too close to rank with confidence."]}, "run_times": {"relaxation_and_ground_state": ["The learned potential PET-MAD, first guess at the structure, which DFT may not use (6 atoms): 13 s on 4 vCPUs (AMD EPYC).", "r²SCAN single point, 17 runs: from 8 s (6 atoms, 256 k-points, light settings) to 36 s (12 atoms, 128 k-points, spin-polarised, light settings) on 4 vCPUs (AMD EPYC), summing to 6.5 min.", "r²SCAN single point (24 atoms, 108 k-points, spin-polarised, light settings): 52 s on 16 vCPUs (AMD EPYC).", "r²SCAN relaxation (6 atoms, 256 k-points, spin-polarised, 6 steps): 18 s on 16 vCPUs (AMD EPYC).", "r²SCAN single point with band energies (6 atoms, 576 k-points, bands at 169 k-points, spin-polarised): 15 s on 16 vCPUs (AMD EPYC).", "Together these used 50 vCPU-minutes."]}}